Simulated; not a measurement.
{"formula": "Y2CO", "space_group": "C2/c", "property": "optical response and colour of a metal", "method": {"name": "r²SCAN", "program": "dft", "known_error": "In our tests on 21 metals, its reflectance near 633 nm missed the measured one by 4 percentage points in the median, but by 19 to 28 in copper, TiN and AuAl₂, and in an earlier test by 38 in VN."}, "notes": ["The spectrum is that of independent particles, without local fields or spin–orbit coupling. The free electrons' damping isn't calculated, but taken as 0.1 eV. The transitions between bands are smeared by 0.1 eV, and their lifetimes, which would smooth peaks and dips, are left out.", "A reflectance is a flat surface's at normal incidence, and the colour is that of its mirror reflection in daylight. They and ε are means over polarisations. The film is free-standing and has that mean ε, and the sunlight is AM1.5G. The sphere is far smaller than the wavelength, and a value for a range is a mean over photon energy."], "caution": "The crystal's structure or ground state is in some doubt; see the notes after the results.", "values": {"unscreened_plasma_energy_of_free_electrons_eV": null, "polarisation_of_plasmon_and_onset": "none, as they are those of the mean ε", "lowest_plasmon_eV": null, "interband_onset_eV": null, "reflectance_percent": {"450 nm": 26, "550 nm": 27, "633 nm": 28, "650 nm": 28}, "permittivity_at_633_nm": {"ε1": 5.7, "ε2": 6.2}, "interband_ε2": {"0.5 eV": 12, "0.75 eV": 11, "1 eV": 9.2, "1.25 eV": 8.0, "1.5 eV": 7.2, "2 eV": 6.1, "3 eV": 5.2, "5 eV": 5.0}, "colour_CIELAB": {"L*": 59, "a*": 1, "b*": 2, "C*": 2}, "sunlight_absorbed_by_an_opaque_piece_percent": 70, "daylight_through_a_10_nm_film_percent": 55, "width_of_hyperbolic_range_eV": 0.0, "absorption_of_a_small_sphere_in_water_um2_per_um3": {"400 to 700 nm": 14, "700 to 1350 nm": 6.9}, "mean_interband_ε2_from_800_to_2500_nm": 9.3}, "structure": {"cell": {"a": 7.002, "b": 14.03, "c": 6.082, "beta": 124.99}, "sites": [["Y", "8f", 0.246, 0.0622, 0.2418], ["Y", "8f", 0.2498, 0.1873, 0.7578], ["C", "4e", 0, 0.6864, 0.25], ["C", "4e", 0, 0.9384, 0.25], ["O", "4e", 0, 0.1882, 0.25], ["O", "4e", 0, 0.437, 0.25]], "relaxed_in": "r²SCAN", "starting_structure": "a calculated one from the Alexandria database"}, "ground_state": {"method": "r²SCAN", "program": "dft", "energy_above_hull_meV_per_atom": 0, "magnetic_order": "none"}, "notes_on_the_results": {"notes": ["In this method it is a semimetal, whose few free carriers depend on how the Fermi level is smeared. Their plasma energy comes out about 0.8 eV (0.9 at 52° from c, 0.9 along b and 0.7 at 17° from a), which is too rough to count as a value, and the plasmon gets none either.", "The mean ε₂ of the transitions between bands is already over 1 at 0.3 eV, the lowest energy that is looked at, so no onset is given.", "At 633 nm, depending on the polarisation, the reflectance runs from 26 to 29%, a contrast of 3 points.", "The absorption of a small sphere of it in water has no strong, clear peak between 0.5 and 5 eV. The sphere's plasmon needs ε₁ near −3.5 and a small ε₂.", "The remaining notes are on the crystal's structure and ground state.", "The ground state's bands, in r²SCAN, touch or overlap only slightly, and that functional can close a real gap."]}, "run_times": {"this_property": ["r²SCAN single point with independent-particle optics (16 atoms, 245 k-points, 180 bands, k·p interpolation between the k-points): 71 s on 16 vCPUs (AMD EPYC)."]}}